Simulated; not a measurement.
{"formula": "MgSnAsP", "space_group": "I2_12_12_1", "property": "point defect", "of": {"defect": "Sb on Sn's site"}, "method": {"name": "r²SCAN+rVV10 supercell at one k-point, searched from several starting structures in PBEsol, corrected for its size, and set against HSE06's band edges", "program": "VASP 6.6.1, with our DFT code for the band edges and the permittivity, and pydefect 0.10.1 for the correction", "known_error": "Twenty donors' levels were 0.15 eV from measured ones on average, but the seven deeper than 0.1 eV were 0.4 off and the worst 1.4; formation energies were 0.5 eV off for Schottky and Frenkel pairs, nearly all in halides, and a like calculation of neutral oxygen vacancies was 0.8 eV off."}, "notes": ["Charges from +1 to −1 were calculated, in a supercell of 48 atoms whose images lie 11.1 Å apart. There, at one mean-value k-point, away from Γ, VASP relaxed nine defect structures with PBEsol, and then, with r²SCAN+rVV10, the best at each charge that the defect held. A relaxation stops, often at its first step in the second functional, once it is predicted to gain under 4 meV more in the first or 8 meV in the second, and that gain is counted. One that runs out of steps may have up to 50 meV left. The size correction (after Kumagai and Oba) uses a static permittivity of 10.9 to 11.8 by axis.", "The remaining notes are on the crystal's structure and ground state.", "The gap in r²SCAN+rVV10 is typically 20 to 30% too narrow, by our tests."], "caution": "Some of these results are doubtful; see the notes after them.", "values": {"host_band_gap_eV": 1.71, "stable_charges": [1, 0, -1], "transition_levels": [{"charges": "+1/0", "above_valence_band_eV": 1.32, "below_conduction_band_eV": 0.39}, {"charges": "0/-1", "above_valence_band_eV": 1.7, "below_conduction_band_eV": 0.01}], "formation_energy_with_fermi_level_at_valence_band_top_eV": {"+1": 0.12, "0": 1.44, "-1": 3.14}, "formation_energy_with_fermi_level_in_mid_gap_eV": 0.98, "growth_for_these_energies": {"favours_the_defect": "most", "chemical_potentials_from_elements_at_0_K_eV": {"Sb": 0.0, "Sn": -0.02}, "in_equilibrium_with": ["elemental Sb", "solid Mg₃P₂ from the Materials Project", "solid MgP₄ from the Materials Project", "solid MgSnAs₂ from the Materials Project"]}, "unpaired_electrons": {"+1": 0, "0": 1, "-1": 0}, "capture_of_a_carrier": {"charge_before": 0, "captures": "hole", "zero_phonon_line_eV": 1.32, "relaxation_energy_eV": 0.22, "mean_phonon_energy_meV": 29, "huang_rhys_factor": 7.5, "classical_barrier_to_nonradiative_capture_eV": 1.4, "emission_peak_if_radiative_eV": 1.11, "emission_width_at_300_K_eV": 0.26}}, "structure": {"cell": {"a": 5.934, "b": 6.011, "c": 11.674}, "sites": [["Mg", "4c", 0, 0.25, 0.1169], ["Sn", "4c", 0, 0.25, 0.6235], ["As", "4a", 0.7562, 0, 0.25], ["P", "4b", 0.25, 0.9916, 0]], "relaxed_in": "r²SCAN+rVV10", "starting_structure": "a calculated one from the Open Quantum Materials Database"}, "ground_state": {"method": "r²SCAN+rVV10", "program": "our DFT code", "energy_above_hull_meV_per_atom": 3, "magnetic_order": "none"}, "notes_on_the_results": {"notes": ["Aligned by the mean electrostatic potential, HSE06's valence-band top lies 0.22 eV below r²SCAN+rVV10's, and its conduction-band bottom 0.11 eV above r²SCAN+rVV10's, whose gap is 1.38 eV with the supercell's settings. These values leave out spin–orbit coupling, which narrows the ground state's gap by 0.04 eV. Unless it is said below, a deep level stays put while those edges move, so its depth changes by that edge's shift.", "At a charge of +1, it has 2 P at 2.51 Å and 2 As at 2.61 Å, where Sn had 2 P at 2.53 Å and 2 As at 2.60 Å. At a charge of 0, with one unpaired electron and 82% of the atoms' spin on two P, two As and one Sb, it has 2 P at 2.60 Å and 2 As at 2.68 Å, where Sn had 2 P at 2.53 Å and 2 As at 2.60 Å. At a charge of −1, it has 2 P at 2.70 to 2.75 Å and 2 As at 2.71 to 2.76 Å, where Sn had 2 P at 2.53 Å and 2 As at 2.60 Å.", "These energies put the crystal 3 meV per atom above its competing phases of other formulas, which is within the functional's error, so it is taken as level with them, which narrows the chemical potentials' range or fixes them.", "At a charge of 0 the defect can capture a hole from the valence-band top, which frees 1.32 eV. The atoms then move, by 2.3 amu^½ Å in mass-weighted distance, and give 0.22 eV to phonons, so the emission peaks at 1.11 eV. Of that relaxation, 0.04 eV is the correction for the cell's size, mostly for the ions' polarisation beyond it. The motion and its forces are only those within the cell. By the forces that set off that motion, the phonons' mean energy is 29 meV, and so the Huang–Rhys factor is 7.5. That makes the band 0.19 eV wide at half its height in the cold, and 0.26 eV at 300 K. The two states' parabolas cross 1.4 eV up, which is the classical barrier to capture without light. Any error in HSE06's gap passes into these energies. Stiff modes rule the phonons' mean energy, so the Huang–Rhys factor is a lower bound. In our tests in GaN, this method's emission peaks were 0.15 to 0.9 eV too low.", "These further numbers aren't settled. At a charge of 0 the search for a trapped electron found one that is bound by 0.50 eV, but only 22% of it lies on its leading atom. The distortion that traps the electron costs 0.26 eV, so that its light would peak at 0.96 eV.", "The level (0/−1) lies inside r²SCAN's own conduction band, and would leave the gap if it moved with that edge to HSE06's. The level (0/−1) lies so near the conduction-band bottom that the charge −1 may not be stable. Only the nearest neighbours are listed, so longer bonds may be left out."]}, "run_times": {"this_property": ["Our DFT code, r²SCAN single point, 2 runs (8 atoms): 4 s (48 k-points) and 14 s (200 k-points) on 4 vCPUs.", "Our DFT code, r²SCAN single point with band energies, 3 runs (8 atoms): from 5 s (5×5×5 k-mesh, bands at 4 k-points) to 22 s (48 k-points, bands at 76 k-points) on 4 vCPUs, summing to 41 s.", "Our DFT code, HSE06 single point with band energies (8 atoms, 75 k-points, bands at 3 k-points): 69 s on 16 vCPUs (AMD EPYC).", "Our DFT code, r²SCAN DFPT Γ-point phonons, permittivity and Born charges with their ground state (8 atoms, 135 k-points, 540-point k-mesh for the density and further k-points of its own for the field's response): 82 s on 16 vCPUs (AMD EPYC).", "pydefect, finite-size charge corrections, 15 runs: 2 to 3 s each on 4 vCPUs, summing to 36 s.", "Its runs, timed or not, include those on the perfect crystal, and any on an element, but not those behind its hull of competing phases."]}}